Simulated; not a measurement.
{"formula": "Zn2TeSe", "space_group": "I-42d", "property": "point defect", "of": {"defect": "Se on Zn's site"}, "method": {"name": "HSE06 supercell at one k-point, with the atoms held where r²SCAN+rVV10 left them after a search in PBEsol, and corrected for its size", "program": "VASP 6.6.1, with our DFT code for the band gap and the permittivities, and pydefect 0.10.1 for the correction", "known_error": "This sort of defect wasn't checked systematically, but donors' levels deeper than 0.1 eV were 0.3 eV from measured ones on average, and anion vacancies' 0.5 eV."}, "notes": ["Charges from +4 to −2 were calculated, in a supercell of 48 atoms whose images lie 11.0 Å apart. There, at one mean-value k-point, away from Γ, VASP relaxed 26 defect structures with PBEsol, and then, with r²SCAN+rVV10, the best at each charge that the defect held. A relaxation stops, often at its first step in the second functional, once it is predicted to gain under 4 meV more in the first or 8 meV in the second, and that gain is counted. One that runs out of steps may have up to 50 meV left. The size correction (after Kumagai and Oba) uses a static permittivity of 10.0.", "Only the nearest neighbours are listed, so longer bonds may be left out.", "The remaining notes are on the crystal's structure and ground state.", "The gap in r²SCAN+rVV10 is typically 20 to 30% too narrow, by our tests.", "With spin–orbit coupling a gap in r²SCAN+rVV10 is usually too narrow, so it needn't be nearer the real one than the gap without."], "caution": "Some of these results are doubtful; see the notes after them.", "structure": {"cell": {"a": 5.861, "c": 11.712}, "sites": [["Zn", "8d", 0.274, 0.25, 0.125], ["Te", "4a", 0, 0, 0], ["Se", "4b", 0, 0, 0.5]], "relaxed_in": "r²SCAN+rVV10", "starting_structure": "a calculated one from the Alexandria database"}, "values": {"host_band_gap_eV": 2.28, "stable_charges": [2, 1, 0, -2], "further_charges_may_be_stable": true, "transition_levels": [{"charges": "+2/+1", "above_valence_band_eV": 0.11, "below_conduction_band_eV": 2.17}, {"charges": "+1/0", "above_valence_band_eV": 0.26, "below_conduction_band_eV": 2.02}, {"charges": "0/-2", "above_valence_band_eV": 1.58, "below_conduction_band_eV": 0.7}]}, "ground_state": {"method": "r²SCAN+rVV10", "program": "our DFT code", "energy_above_hull_meV_per_atom": 14, "magnetic_order": "none"}, "notes_on_the_results": {"notes": ["VASP then ran HSE06 on five of the defect's structures and on the perfect cell, with the atoms held. Those are the states that were stable in r²SCAN or might become so, and the hybrid hasn't tested any other charge. The valence-band top is the perfect cell's highest level, moved by r²SCAN's step from its k-point to the true top, and the gap of 2.3 eV is HSE06's by our DFT code. These values leave out spin–orbit coupling, which narrows the ground state's gap by 0.19 eV.", "As the Fermi level rises through the gap, the defect's charge goes from +2 to +1, then 0, then −2. (+2/+1) lies 0.11 eV above the valence-band top and 2.17 eV below the conduction-band bottom. (+1/0) lies 0.26 eV above the valence-band top and 2.02 eV below the conduction-band bottom. (0/−2) lies 1.58 eV above the valence-band top and 0.70 eV below the conduction-band bottom. It takes more than one electron at once, but there the charge −1 lies 0.04 eV higher, so near that a negative U isn't shown.", "Counting from the valence-band top, the study from r²SCAN+rVV10's energies, in the same gap, has (+2/+1) at 0.10 eV; (+1/0) at 0.29 eV; (0/−1) at 1.48 eV; (−1/−2) at 1.51 eV.", "At a charge of +2, it has 2 Se at 2.63 to 2.73 Å and 2 Te at 2.72 Å, where Zn had 2 Se at 2.46 Å and 2 Te at 2.62 Å. At a charge of +1, with one unpaired electron and 74% of the atoms' spin on two Se, it has 2 Se at 2.66 to 3.08 Å and 2 Te at 2.68 Å, where Zn had 2 Se at 2.46 Å and 2 Te at 2.62 Å, and lies 0.5 Å off the site. At a charge of 0, it has 2 Te at 2.67 Å and 1 Se at 2.65 Å, where Zn had 2 Se at 2.46 Å and 2 Te at 2.62 Å (of which 1 Se is now 3.41 Å away), and lies 1.0 Å off the site. At a charge of −2, it has 2 Zn at 2.43 to 2.64 Å, 1 Se at 2.47 Å and 1 Te at 2.97 Å, where Zn had 2 Se at 2.46 Å and 2 Te at 2.62 Å (of which 1 Te is now 3.58 Å away and 1 Se is now 3.73 Å away), and lies 1.8 Å off the site, and one Se atom has moved 1.3 Å away from the defect's site.", "That near the valence-band top, and at so high a charge, (+2/+1) may not lie in the gap at all, given the error of the correction for the cell's size.", "The charge +1 is stable by only 0.08 eV, which is within this method's error, so it may not be stable at all.", "The remaining notes are on the crystal's structure and ground state.", "An estimate puts this formula's other structure higher. It rests on a stored DFT result in our DFT code's r²SCAN, shifted by a fit to the scale of our DFT code's r²SCAN+rVV10. Only the shift depends on a structure that a learned potential relaxed."]}, "run_times": {"this_property": ["Our DFT code, r²SCAN single point, 2 runs (8 atoms): 8 s (75 k-points) and 12 s (200 k-points) on 4 vCPUs (AMD EPYC).", "Our DFT code, r²SCAN single point with band energies, 3 runs (8 atoms): from 9 s (75 k-points, bands at 13 k-points) to 35 s (75 k-points, bands at 49 k-points) on 4 vCPUs, summing to 61 s.", "Our DFT code, HSE06 single point with band energies (8 atoms, 75 k-points, bands at 1 k-point): 37 s on 16 vCPUs (AMD EPYC).", "Our DFT code, r²SCAN DFPT Γ-point phonons, permittivity and Born charges with their ground state (8 atoms, 75 k-points, 7×7×7 k-mesh for the density and further k-points of its own for the field's response): 44 s on 16 vCPUs (AMD EPYC).", "pydefect, finite-size charge corrections, 28 runs: 2 to 3 s each on 4 vCPUs, summing to 64 s.", "Its runs, timed or not, include those on the perfect crystal, and the semilocal search for the defect's structures."]}}